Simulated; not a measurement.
{"material": "amorphous Ge₂₁Sn₁₂Se₆₇", "nominal_atomic_percent": {"Ge": 21.0, "Se": 67.0, "Sn": 12.0}, "how_its_cells_were_made": "A learned potential (a NEP) cooled 6 melts of about 100 atoms (starting temperature 1200 K) at 0.7 K/ps, under 0.3 GPa, and another, PET-MAD, annealed them. VASP, in r²SCAN+rVV10 without spin, then relaxed each glass's atoms and volume at 0 K. The melts were cooled under a load, which was chosen to bring six trial glasses near their measured densities. So fast a quench leaves more disorder than a real glass has, and the composition may really crystallise or unmix.", "cell": "Number 3 of 6. One cell's values scatter about the glass's.", "atoms_in_the_cell": {"Ge": 21, "Se": 67, "Sn": 12}, "structure": {"method": "A learned potential's quench, last relaxed in r²SCAN+rVV10 by our DFT code.", "cubic_cell_side_angstrom": 14.462, "positions_angstrom": {"Ge": [[9.3, 2.26, 5.22], [10.12, 5.85, 6.13], [5.98, 7.57, 3.79], [13.17, 2.13, 2.02], [8.26, 12.94, 9.44], [4.52, 6.97, 7.24], [13.94, 7.08, 1.6], [5.43, 4.13, 12.44], [12.6, 1.78, 10.89], [1.45, 1.29, 4.23], [3.18, 11.92, 6.65], [11.91, 8.44, 6.21], [7.43, 12.76, 12.33], [1.24, 12.41, 12.07], [6.48, 1.79, 0.34], [7.84, 9.08, 1.87], [0.66, 2.36, 9.08], [10.74, 11.59, 7.42], [2.45, 7.18, 3.92], [0.12, 0.39, 13.51], [3.61, 7.18, 11.05]], "Se": [[5.13, 4.68, 7.28], [4.68, 10.59, 7.93], [9.21, 10.62, 3.02], [6.62, 13.96, 1.08], [0.49, 14.23, 5.86], [5.55, 12.78, 13.83], [5.18, 13.47, 4.28], [1.3, 12.02, 8.13], [4.04, 14.13, 6.26], [0.49, 5.96, 3.48], [1.67, 8.06, 9.9], [4.38, 5.88, 3.38], [13.25, 9.5, 4.55], [0.66, 12.72, 14.4], [2.87, 1.51, 8.81], [10.54, 2.71, 10.18], [10.06, 5.69, 13.12], [11.58, 7.03, 1.96], [0.46, 2.35, 0.37], [5.68, 9.66, 2.65], [13.19, 6.83, 10.33], [11.1, 9.58, 11.51], [7.91, 6.84, 2.63], [12.42, 6.16, 6.63], [12.15, 9.8, 8.12], [1.62, 0.28, 11.71], [0.46, 9.29, 1.41], [12.34, 14.43, 2.49], [6.35, 7.98, 6.1], [8.51, 10.76, 7.04], [8.78, 2.13, 14.19], [2.33, 7.48, 6.33], [14.38, 3.34, 11.13], [2.65, 8.65, 1.97], [14.39, 6.13, 13.98], [8.15, 8.96, 14.0], [2.79, 10.96, 4.57], [9.0, 0.81, 3.36], [7.22, 2.06, 6.36], [3.34, 11.38, 11.79], [8.78, 5.29, 8.04], [11.13, 1.83, 6.66], [0.62, 4.2, 7.55], [12.3, 0.39, 12.8], [9.03, 7.32, 9.18], [12.28, 10.81, 0.66], [10.66, 12.98, 9.35], [7.53, 12.89, 7.19], [6.97, 4.06, 10.63], [14.02, 2.8, 4.13], [3.9, 8.2, 13.11], [6.14, 5.37, 14.24], [3.27, 2.74, 4.64], [7.4, 0.17, 10.86], [9.46, 12.94, 13.57], [11.18, 12.51, 5.28], [5.32, 7.64, 9.46], [5.89, 3.01, 2.29], [9.52, 4.46, 4.32], [4.84, 1.9, 13.1], [3.26, 4.83, 11.55], [9.69, 8.1, 5.45], [13.43, 0.71, 8.92], [11.57, 3.72, 1.48], [2.04, 14.43, 2.46], [7.49, 11.04, 10.7], [13.98, 11.47, 10.84]], "Sn": [[12.47, 0.29, 5.09], [2.7, 10.43, 9.51], [12.64, 4.13, 13.55], [10.81, 7.03, 11.01], [2.97, 3.39, 7.07], [10.14, 10.51, 13.71], [6.52, 1.18, 4.04], [11.48, 9.47, 2.7], [13.92, 8.89, 12.05], [9.0, 3.54, 12.08], [3.4, 5.94, 0.04], [0.68, 12.36, 3.62]]}}, "density": {"method": "The volume that VASP's r²SCAN+rVV10 gave after the learned potential's quench.", "known_error": "It was about 4% under the measured density in 32 chalcogenide glasses and films.", "g_per_cm3": 4.52}, "thermal_conductivity": {"method": "Calculated by the harmonic theory of Allen and Feldman, in r²SCAN+rVV10 without spin, by our plane-wave PAW DFT code. That relaxed the cell's atoms again at its volume, to 0.003 eV/Å, and found its force constants by perturbation theory, at 300 eV and Γ. They were interpolated to 4×4×4 wavevectors, with the long-ranged forces of the Born charges. A mode's diffusivity sums its couplings to the others by the heat flux, and we gave that sum's delta function a Gaussian's standard deviation of 0.38 meV, which is four spacings of the lower half of the modes. The modes have Bose–Einstein statistics, and the structure is frozen at every temperature. Anharmonicity, the long free paths of sound waves, any electrons' heat and a film's interfaces are left out.", "known_error": "It usually reads low, and it failed its check on changes. For about 35 chalcogenide glasses and films at room temperature, it gave a median of about 0.75 of the measured value, and 0.6 to 1.15 for eight in ten. Most bulk selenides read about 0.7, as did Ge₂Sb₂Te₅, the best-measured film, while one laboratory's films and two Te-rich glasses mostly read high. It followed the changes among bulk Ge–Ga–Se glasses, but among like tellurides it did worse than assuming none. Other temperatures are unchecked, and many such glasses soften or crystallise below 600 K.", "at_300_k_w_per_m_k": 0.16, "along_x_y_and_z_at_300_k_w_per_m_k": [0.144, 0.156, 0.181], "by_temperature_w_per_m_k": {"100 K": 0.144, "150 K": 0.153, "200 K": 0.157, "250 K": 0.159, "300 K": 0.16, "400 K": 0.162, "500 K": 0.162, "600 K": 0.163}}, "dielectric_response": {"method": "Perturbation theory in r²SCAN+rVV10 by our DFT code, on one shifted k-point, with the ions' part from the harmonic modes at Γ. One soft mode can dominate that part in a cell.", "known_error": "These weren't checked against measurements, and defect levels in a quenched cell's gap can inflate them. In 99 chalcogenide cells the electronic constant was a median 6% above that of a method in VASP, and the static one 9%.", "electronic_dielectric_constant": 6.97, "static_dielectric_constant": 10.9, "mean_born_charges_e": {"Ge": 2.42, "Se": -1.28, "Sn": 2.88}}, "run_times": ["r²SCAN+rVV10 relaxation, perturbation theory with a field and Allen–Feldman sums in our DFT code (100 atoms): 1,105 s on 16 vCPUs (AMD EPYC)."]}